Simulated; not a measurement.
{"formula": "NaCaMn2(HPO4)2(PO4)", "space_group": "C2/c", "property": "band gap", "method": {"name": "HSE06, without phonons or spin–orbit coupling", "program": "dft", "known_error": "We have no test on such salts of divalent manganese, and in our tests on ten ionic halides without moments, to which it gave 4 to 6 eV, HSE06 was 1.1 to 2.6 eV narrower than the measured band gap."}, "notes": ["Whether the gap is direct is judged in the zone of the magnetic cell, which is twice as large as the crystal's primitive cell and folds its bands.", "Excitations within a partly filled d shell can absorb light far below this gap.", "The remaining notes are on the crystal's structure and ground state.", "r²SCAN+U can choose the wrong magnetic order, or give one to a crystal that really has none."], "values": {"band_gap_eV": 5.29, "gap_type": "indirect", "least_direct_gap_eV": 5.35, "sizes_of_the_largest_moments_within_atomic_spheres_μB": {"Mn": 4.28}}, "structure": {"cell": {"a": 12.523, "b": 12.452, "c": 6.719, "beta": 115.32}, "sites": [["Na", "4e", 0, 0.052, 0.25], ["Ca", "4e", 0, 0.7131, 0.25], ["Mn", "8f", 0.2184, 0.1631, 0.6408], ["H", "8f", 0.1265, 0.5006, 0.8008], ["P", "4e", 0, 0.3099, 0.25], ["P", "8f", 0.2133, 0.1038, 0.1149], ["O", "8f", 0.0451, 0.2373, 0.4565], ["O", "8f", 0.0984, 0.3821, 0.2411], ["O", "8f", 0.1487, 0.0021, 0.5939], ["O", "8f", 0.1527, 0.4223, 0.8402], ["O", "8f", 0.1601, 0.1691, 0.902], ["O", "8f", 0.2171, 0.1704, 0.3082]], "relaxed_in": "r²SCAN+U (U = 1.7 eV on Mn)", "starting_structure": "a measured one from the Crystallography Open Database"}, "ground_state": {"method": "r²SCAN+U", "program": "dft", "energy_above_hull_meV_per_atom": 0, "band_gap_eV": 4.26, "magnetic_order": "antiferromagnetic"}, "run_times": {"this_property": ["HSE06 single point with band energies (84 atoms, 4 k-points, bands at 6 k-points, spin-polarised): 2.4 min on 32 vCPUs (AMD EPYC)."]}}